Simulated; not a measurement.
{"formula": "Lu2SiO5", "space_group": "P2_1/c", "property": "band gap under pressure", "method": {"name": "r²SCAN, from cells of slightly less and more volume with the shape and atoms relaxed, at 0 K", "program": "dft", "known_error": "In our tests of r²SCAN on nine mostly stiff crystals without moments, the gap's dE/d ln V was on average 1.0 eV from the measured one and its dE/dP 7 meV per GPa, though a soft crystal's error per GPa can be many times that."}, "notes": ["The remaining notes are on the crystal's structure and ground state.", "A real form can lie above another if it is made at high pressure or temperature. DFT can also misrank two forms, as r²SCAN puts rutile above anatase, and hcp Co above bcc.", "The gap in r²SCAN is typically 20 to 30% too narrow, by our tests."], "caution": "Some of these results are doubtful; see the notes after them.", "structure": {"cell": {"a": 9.044, "b": 6.636, "c": 6.609, "beta": 101.55}, "sites": [["Lu", "4e", 0.0328, 0.1187, 0.2296], ["Lu", "4e", 0.3557, 0.141, 0.0082], ["Si", "4e", 0.2978, 0.5966, 0.0002], ["O", "4e", 0.1081, 0.1216, 0.925], ["O", "4e", 0.1152, 0.6455, 0.9769], ["O", "4e", 0.2884, 0.0599, 0.3023], ["O", "4e", 0.3565, 0.0632, 0.6842], ["O", "4e", 0.3993, 0.704, 0.5031]], "relaxed_in": "r²SCAN", "starting_structure": "a measured one from the Crystallography Open Database"}, "values": {"gap_slope_with_pressure_meV_per_GPa": 48.1, "gap_slope_with_log_volume_eV": -5.09, "least_direct_gap_slope_with_log_volume_eV": null, "hydrostatic_bulk_modulus_GPa": 106}, "measured": ["Measured on Lu2SiO5 (C2/c): bulk modulus 113 GPa (polycrystal, 295 K, impulse excitation).", "Measured on Lu2SiO5 (C2/c): bulk modulus 135 GPa."], "ground_state": {"method": "r²SCAN", "program": "dft", "energy_above_hull_meV_per_atom": 19, "band_gap_eV": 5.23, "magnetic_order": "none"}, "notes_on_the_results": {"notes": ["With 2% less and more volume (steps of 0.02 in ln V), and the shape and atoms relaxed, the pressure changes by +2.19 and −2.04 GPa, which is a bulk modulus of 106 GPa. Each 1% of volume changes a by 0.42%, b by −0.04% and c by 0.42%, and the angles too.", "The r²SCAN gap changes by +101 meV when squeezed and by −103 meV when stretched, so dE/d ln V is −5.09 eV and dE/dP is 48.1 meV per GPa.", "The least direct gap changes by +76 meV when squeezed and by −102 meV when stretched. Those make no single slope. The squeezed side alone gives a dE/d ln V of −3.80 eV and the stretched side −5.08, and neither counts as a result.", "The remaining notes are on the crystal's structure and ground state.", "The crystal lies 19 meV per atom above another structure of this formula, a measured one (COD 2300211) in space group C2/c."]}, "run_times": {"this_property": ["r²SCAN relaxation in a fixed cell, 9 runs (32 atoms, 96 k-points): from 35 s (4 steps) to 63 s (6 steps) on 16 vCPUs (AMD EPYC), summing to 7.5 min.", "r²SCAN single point with band energies, 3 runs (32 atoms, 24 k-points): from 16 s to 18 s (both of those: bands at 56 k-points) on 16 vCPUs (AMD EPYC), summing to 52 s.", "Together these used 2.2 vCPU-hours."]}}